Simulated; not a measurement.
{"formula": "C10H14B2CdCl4N2O4", "space_group": "P-1", "property": "band gap", "method": {"name": "HSE06, without phonons or spin–orbit coupling, but for the values that name the coupling", "program": "dft", "known_error": "In our tests on 150 semiconductors to which it gave 1 to 4 eV, HSE06 missed the measured gap by 0.3 eV on average, and was up to about 1 eV too narrow in ionic ones."}, "notes": ["Coordinates of k are in the reciprocal axes of the conventional cell."], "structure": {"cell": {"a": 3.756, "b": 7.839, "c": 14.106, "alpha": 84.73, "beta": 81.66, "gamma": 79.11}, "sites": [["N", "2i", 0.4742, 0.3855, 0.7794], ["H", "2i", 0.0525, 0.0433, 0.3113], ["H", "2i", 0.1099, 0.1098, 0.5451], ["H", "2i", 0.3062, 0.5107, 0.4519], ["H", "2i", 0.3257, 0.2248, 0.2034], ["H", "2i", 0.399, 0.2821, 0.8232], ["H", "2i", 0.4707, 0.5243, 0.897], ["H", "2i", 0.5124, 0.7512, 0.3394], ["Cd", "1a", 0, 0, 0], ["B", "2i", 0.1851, 0.1916, 0.409], ["C", "2i", 0.3037, 0.345, 0.3378], ["C", "2i", 0.3574, 0.4962, 0.3755], ["C", "2i", 0.3621, 0.3369, 0.2381], ["C", "2i", 0.4678, 0.6306, 0.3156], ["C", "2i", 0.4767, 0.4737, 0.1805], ["O", "2i", 0.0696, 0.0523, 0.3799], ["O", "2i", 0.198, 0.2047, 0.5034], ["Cl", "2i", 0.0953, 0.0449, 0.8088], ["Cl", "2i", 0.3858, 0.2373, 0.0027]], "relaxed_in": "r²SCAN+rVV10", "starting_structure": "a measured one from the Crystallography Open Database"}, "values": {"band_gap_eV": 3.58, "gap_type": "indirect", "valence_top_at": "zone-boundary point k = (0, 0.5, 0)", "conduction_bottom_at": "zone-boundary point k = (0.5, 0.5, 0)", "least_direct_gap_eV": 3.7, "least_direct_gap_at": "zone-boundary point k = (0, 0.5, 0.5)", "band_gap_with_spin_orbit_eV": 3.58}, "ground_state": {"method": "r²SCAN+rVV10", "program": "dft", "energy_above_hull_meV_per_atom": 184, "band_gap_eV": 2.65, "magnetic_order": "none"}, "notes_on_the_results": {"notes": ["Spin–orbit coupling doesn't change the gap in r²SCAN on this structure, and so is taken not to change HSE06's."]}, "run_times": {"this_property": ["HSE06 single point with band energies (37 atoms, 24 k-points, bands at 6 k-points): 41 s on 16 vCPUs (AMD EPYC).", "r²SCAN single point, 2 runs (37 atoms): 8 s (24 k-points) and 15 s (108 k-points) on 16 vCPUs (AMD EPYC).", "r²SCAN single point with band energies, 3 runs (37 atoms, 24 k-points): from 8 s (bands at 15 k-points) to 13 s (bands at 94 k-points) on 16 vCPUs (AMD EPYC), summing to 30 s.", "r²SCAN+SOC single point with band energies (37 atoms, 24 k-points, with a search for the band edges over many further k-points): 34 s on 16 vCPUs (AMD EPYC).", "Together these used 34 vCPU-minutes.", "Of these, the runs added for a study of the band edges with spin–orbit coupling (methods run: r²SCAN, r²SCAN+SOC) used 23 vCPU-minutes.", "A calculation may also rest on runs that weren't added for it."]}}